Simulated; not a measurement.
{"formula": "La2CdO2Se2", "space_group": "P4_2/nmc", "property": "electric field gradients and quadrupole couplings", "method": {"name": "r²SCAN", "program": "dft", "known_error": "In our tests on 74 crystals, 83 quadrupole couplings of various elements lay typically 10% from the measured ones, and within 25% four times in five, though small ones can be far off."}, "notes": ["The gradients are for atoms at rest. Vzz is the tensor's principal value of largest size. A coupling is the size of eQVzz/h, for the isotope's tabulated quadrupole moment Q (Stone, IAEA, INDC(NDS)-0833, 2021).", "The remaining notes are on the crystal's structure and ground state.", "The gap in r²SCAN is typically 20 to 30% too narrow, by our tests."], "values": {"sites": {"La": {"Vzz_1e21_V_per_m2": 9.7, "asymmetry": 0.03, "Vzz_axis": "along c", "isotope": "139La", "quadrupole_coupling_size_MHz": 48.3, "highest_NQR_line_MHz": 10.4}, "Cd": {"Vzz_1e21_V_per_m2": -3.39, "asymmetry": 0.0}, "O": {"Vzz_1e21_V_per_m2": 0.58, "asymmetry": 0.25, "isotope": "17O", "quadrupole_coupling_size_MHz": 0.359, "highest_NQR_line_MHz": 0.106}, "Se": {"Vzz_1e21_V_per_m2": -15.4, "asymmetry": 0.45}}}, "structure": {"origin_choice": 2, "cell": {"a": 4.079, "c": 18.747}, "sites": [["La", "4d", 0.25, 0.25, 0.0654], ["Cd", "2a", 0.75, 0.25, 0.75], ["O", "4c", 0.75, 0.25, 0.5011], ["Se", "4d", 0.25, 0.25, 0.3422]], "relaxed_in": "r²SCAN", "starting_structure": "a calculated one from the Materials Project"}, "ground_state": {"method": "r²SCAN", "program": "dft", "energy_above_hull_meV_per_atom": 0, "magnetic_order": "none"}, "run_times": {"this_property": ["r²SCAN single point with electric field gradients (14 atoms, 128 k-points): 27 s on 4 vCPUs (Intel Xeon)."]}}